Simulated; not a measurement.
{"material": "amorphous SiO₂/largely crystalline HfO₂ with an oxide layer of 75% Gd and 25% Ba", "family": "dipole layers between amorphous silica and largely crystalline hafnia", "design": {"dopant": "Ba", "codopant": "Gd", "share": 75}, "added_cations_1e14_per_cm2": {"Ba": 1.81, "Gd": 5.44}, "method": "Learned potentials made this structure. NEP89 quenched the two films, and PET-MAD relaxed them, and then, with every mass set to 25 u, melted the middle of the stack at 5000 K, held it at 3200 K for 4.5 ps, cooled it to 1400 K in 9 ps and then to 100 K, and relaxed it. r²SCAN in VASP at 420 eV (PAW, Γ point, dipole correction) then relaxed it for up to 12 steps, towards 0.12 eV/Å. Atoms tagged 0 stayed where the potentials put them, and those tagged 2 moved as one body. A threshold shift is the vacuum step of a blank, which is the same stack with a layer of HfO₂, less this stack's. The learned potential is poor for open 4f shells, so it melted Y in place of Gd, and only the DFT relaxation tells the two apart. There Gd is trivalent, with its 4f electrons held in the core, so their levels are left out of the gap. Our DFT code has no PAW file of Eu, Gd or Yb with 4f in the core, so VASP calculated these cells. The undoped ones are our DFT code's.", "check_against_measurements": "This method missed its check: for six elements, differences between mean shifts were 0.32 V off, where 0.25 was allowed and predicting no change gives 0.44. That supports a large change's direction, and not its size. The other quantities are unchecked. No measured shift was compared for Ba. Measured with Gd alone, in other stacks: about −0.35 V from a cap of unknown dose, though +0.11 V without the gate's silicon overlayer (Caraveo-Frescas et al., Applied Physics Letters, 2012).", "limits": "There is no silicon channel, gate metal or fixed charge, and the layer was put at the interface by hand. The potentials have no explicit long-range electrostatics. PET-MAD's energies favour large dipoles more than r²SCAN's do, so it probably exaggerates differences between layers. The slab's free faces can set its gap. The melt's height is fixed by an assumed volume for each oxide, which the added thickness mostly repeats.", "note": "This is one small glass. Its step scatters from glass to glass by 0.6 to 1.2 V, depending on the layer, so only the mean of many is a prediction. A state's shares are of its weight inside VASP's PAW spheres, and another division would give other shares.", "zero_of_the_shifts": "The blank only adds HfO₂ to HfO₂, which should shift nothing, yet its vacuum step lies 0.26 ± 0.05 V from that of the stack with no layer, for an unknown cause. So the zero of these shifts is unsure by about that much, and those from the blank were mostly more negative than the measured ones.", "threshold_shift_of_all_cells_V": {"mean": -0.857, "standard_error": 0.074, "cells": 128, "mean_from_the_stack_with_no_layer": -0.592}, "r2SCAN": {"vacuum_step_hafnia_less_silica_eV": -0.438, "slab_gap_eV": 4.536, "highest_filled_state_shares": {"O": 0.95, "Si": 0.0, "Hf": 0.05, "Gd": 0.0, "Ba": 0.0}, "lowest_empty_state_shares": {"O": 0.35, "Si": 0.12, "Hf": 0.19, "Gd": 0.32, "Ba": 0.02}, "threshold_shift_V": -0.98, "largest_force_left_eV_per_angstrom": 0.224, "dopants": {"Ba": {"effective_coordination_number": 6.26, "oxygen_bond_angstrom": 2.727, "share_of_its_oxygens_on_Si": 0.73, "share_of_its_oxygens_on_Hf": 0.4}, "Gd": {"effective_coordination_number": 5.6, "oxygen_bond_angstrom": 2.313, "share_of_its_oxygens_on_Si": 0.44, "share_of_its_oxygens_on_Hf": 0.64}}, "Si_O_Si_bridges": 41, "oxygens_on_one_Si": 14, "O_O_bonds": 0}, "structure_from_the_learned_potentials": {"cell_angstrom": [10.5, 10.5, 30.0], "elements": "O O O O O O Si O O O O O Si Si O O Si O O Si O O Si Si O O O Si O Si Si O O O O O Si O O O Si O O Si Si Si O Si Si Si Si Si O O Si Si O O O O O Si O O Si O O O O O O O Hf O Hf Hf O Hf Hf Hf O Hf O O O O O O O Hf Hf O Hf Hf O O O O Hf O O O Hf O O O O Hf O O O O O Hf O O O Hf Hf Hf O Hf O O O Hf Hf O O O O O O O O O O Hf Hf O O O Hf O Gd Gd O O O Gd O Gd Ba Ba Gd O O O O O O O Gd", "tags": "1101110100001111010000111111010101100110101000101111100111111001100000012111212122221221212121112122112121121112211121111222212211221222212111221111111111111111111", "positions_angstrom": [[6.501, 3.862, 11.364], [1.608, 5.108, 13.856], [5.738, 10.232, 6.59], [5.994, 5.285, 13.471], [8.147, 2.347, 13.866], [3.515, 0.23, 11.21], [6.43, 6.566, 7.818], [2.182, 7.155, 12.332], [1.25, 0.537, 7.703], [0.655, 1.933, 5.582], [3.642, 8.702, 7.028], [6.142, 5.999, 9.34], [5.259, 4.527, 12.206], [5.061, 6.785, 10.369], [10.039, 1.379, 9.409], [5.833, 5.812, 16.172], [0.728, 7.141, 8.219], [2.287, 1.926, 9.693], [9.621, 7.134, 5.672], [8.644, 1.46, 8.557], [10.139, 5.967, 7.976], [3.02, 0.403, 5.91], [2.326, 6.603, 13.865], [0.091, 0.745, 16.311], [3.843, 6.466, 14.402], [7.033, 1.33, 11.633], [0.379, 5.454, 11.478], [4.278, 2.292, 14.02], [0.461, 9.756, 5.477], [5.429, 6.255, 14.691], [0.999, 1.764, 8.739], [4.439, 5.514, 11.246], [2.16, 6.698, 7.567], [0.978, 7.369, 9.817], [4.993, 2.121, 10.101], [4.944, 6.432, 7.104], [1.363, 0.512, 6.086], [7.603, 2.451, 9.364], [1.336, 1.534, 17.005], [7.773, 0.113, 8.331], [3.711, 1.123, 9.875], [8.379, 9.39, 6.16], [1.434, 9.949, 12.83], [7.14, 9.61, 7.218], [4.124, 10.233, 6.967], [3.674, 7.267, 7.739], [7.549, 10.202, 13.678], [10.28, 2.947, 6.567], [0.824, 7.071, 11.398], [0.241, 4.788, 12.961], [2.916, 10.456, 12.735], [6.516, 2.432, 10.549], [10.315, 1.117, 14.69], [0.056, 8.493, 7.623], [9.87, 8.713, 6.171], [7.206, 1.207, 13.218], [3.994, 9.484, 13.493], [0.69, 9.754, 16.052], [4.335, 3.387, 12.834], [9.526, 5.511, 13.713], [10.339, 4.711, 19.053], [9.252, 5.818, 6.62], [8.962, 2.128, 7.105], [5.845, 7.749, 11.324], [9.736, 2.591, 14.29], [9.746, 4.379, 5.976], [3.961, 7.389, 9.334], [6.796, 8.162, 7.881], [7.65, 5.815, 7.026], [4.055, 0.388, 8.461], [0.745, 3.134, 7.883], [4.244, 2.917, 15.491], [5.204, 6.657, 22.993], [5.157, 4.224, 20.716], [5.692, 9.561, 14.41], [8.49, 5.536, 19.211], [5.203, 2.773, 24.466], [7.028, 8.385, 20.312], [3.453, 4.069, 24.096], [1.681, 0.575, 19.169], [1.704, 2.774, 24.468], [6.955, 9.32, 24.094], [10.454, 0.29, 22.708], [6.953, 2.819, 22.512], [8.56, 1.621, 20.83], [5.206, 8.025, 24.464], [5.203, 10.465, 24.518], [1.453, 7.466, 14.941], [3.452, 2.818, 22.511], [1.717, 5.622, 19.11], [3.454, 9.32, 24.094], [6.798, 6.923, 18.881], [6.951, 4.069, 24.096], [10.385, 3.205, 20.482], [5.175, 1.672, 20.833], [3.44, 6.963, 18.815], [3.454, 0.291, 22.704], [8.772, 9.465, 20.553], [8.702, 6.655, 22.994], [10.457, 8.07, 22.507], [0.479, 7.268, 18.6], [8.532, 4.121, 20.673], [10.454, 9.317, 24.095], [1.764, 4.142, 20.541], [3.455, 5.542, 22.707], [3.062, 9.601, 18.421], [3.554, 4.386, 18.718], [1.703, 6.655, 22.992], [9.143, 0.849, 17.01], [1.638, 5.261, 17.047], [9.146, 7.822, 15.516], [8.704, 8.024, 24.465], [8.703, 10.466, 24.523], [6.85, 2.869, 20.381], [8.534, 5.763, 17.195], [1.769, 9.507, 20.634], [10.454, 2.817, 22.514], [8.764, 0.451, 19.034], [0.054, 8.382, 20.333], [3.523, 2.974, 20.405], [0.095, 9.79, 18.756], [5.205, 1.406, 22.993], [3.455, 8.068, 22.509], [1.703, 5.215, 24.519], [5.203, 5.215, 24.52], [5.14, 5.635, 19.291], [1.703, 1.405, 22.995], [8.705, 2.775, 24.469], [6.779, 4.364, 18.832], [6.276, 7.656, 14.518], [8.7, 5.215, 24.522], [6.952, 5.541, 22.706], [1.704, 6.923, 20.837], [6.957, 8.07, 22.508], [1.703, 8.024, 24.463], [6.956, 0.293, 22.706], [1.704, 10.465, 24.521], [3.439, 8.336, 20.355], [10.452, 4.069, 24.098], [1.853, 1.648, 20.88], [5.209, 9.368, 20.177], [8.77, 6.943, 20.686], [8.706, 1.407, 22.997], [10.451, 5.542, 22.708], [5.249, 0.143, 18.402], [1.777, 8.298, 17.161], [10.448, 1.789, 19.151], [3.055, 1.346, 13.638], [5.701, 1.366, 13.95], [10.369, 9.096, 14.049], [3.403, 1.785, 18.683], [2.68, 3.273, 16.958], [7.982, 6.602, 11.832], [7.196, 3.379, 16.452], [7.397, 7.673, 16.717], [5.139, 6.915, 20.865], [6.974, 1.639, 18.697], [9.759, 3.542, 15.571], [0.023, 3.175, 12.983], [10.158, 7.927, 12.103], [7.32, 9.437, 18.487], [5.554, 9.777, 16.316], [10.217, 5.799, 15.825]]}, "structure_after_r2SCAN": {"cell_angstrom": [10.5, 10.5, 30.0], "elements": "O O O O O O Si O O O O O Si Si O O Si O O Si O O Si Si O O O Si O Si Si O O O O O Si O O O Si O O Si Si Si O Si Si Si Si Si O O Si Si O O O O O Si O O Si O O O O O O O Hf O Hf Hf O Hf Hf Hf O Hf O O O O O O O Hf Hf O Hf Hf O O O O Hf O O O Hf O O O O Hf O O O O O Hf O O O Hf Hf Hf O Hf O O O Hf Hf O O O O O O O O O O Hf Hf O O O Hf O Gd Gd O O O Gd O Gd Ba Ba Gd O O O O O O O Gd", "tags": "1101110100001111010000111111010101100110101000101111100111111001100000012111212122221221212121112122112121121112211121111222212211221222212111221111111111111111111", "positions_angstrom": [[6.511, 3.687, 11.387], [1.535, 4.672, 13.498], [5.738, 10.232, 6.59], [5.758, 4.777, 13.594], [8.086, 1.899, 13.557], [3.589, 0.178, 11.137], [6.43, 6.566, 7.818], [2.137, 6.8, 12.083], [1.25, 0.537, 7.703], [0.655, 1.933, 5.582], [3.642, 8.702, 7.028], [6.142, 5.999, 9.34], [5.172, 4.248, 12.143], [5.026, 6.74, 10.394], [10.035, 1.376, 9.407], [5.386, 5.53, 16.236], [0.728, 7.141, 8.219], [2.274, 1.918, 9.705], [9.621, 7.134, 5.672], [8.644, 1.46, 8.557], [10.139, 5.967, 7.976], [3.02, 0.403, 5.91], [2.164, 6.198, 13.582], [0.006, 0.322, 15.919], [3.604, 6.128, 14.298], [6.984, 1.073, 11.295], [0.398, 5.1, 11.13], [4.222, 1.926, 13.729], [0.461, 9.756, 5.477], [5.143, 5.845, 14.697], [0.999, 1.764, 8.739], [4.499, 5.388, 11.234], [2.16, 6.698, 7.567], [1.017, 7.348, 9.764], [4.964, 2.17, 9.977], [4.944, 6.432, 7.104], [1.363, 0.512, 6.086], [7.607, 2.512, 9.271], [1.26, 1.119, 16.56], [7.773, 0.113, 8.331], [3.707, 1.133, 9.846], [8.379, 9.39, 6.16], [1.289, 9.722, 12.331], [7.14, 9.61, 7.218], [4.124, 10.233, 6.967], [3.674, 7.267, 7.739], [7.432, 9.761, 13.209], [10.28, 2.947, 6.567], [0.753, 6.734, 11.208], [0.195, 4.335, 12.557], [2.763, 10.225, 12.512], [6.504, 2.359, 10.422], [10.287, 0.716, 14.29], [0.056, 8.493, 7.623], [9.87, 8.713, 6.171], [7.116, 0.803, 12.868], [3.712, 9.152, 13.305], [0.565, 9.312, 15.704], [4.196, 3.033, 12.532], [9.442, 4.977, 13.318], [10.221, 4.458, 18.501], [9.252, 5.818, 6.62], [8.962, 2.128, 7.105], [5.659, 7.734, 11.456], [9.688, 2.182, 13.911], [9.746, 4.379, 5.976], [3.961, 7.389, 9.334], [6.796, 8.162, 7.881], [7.65, 5.815, 7.026], [4.055, 0.388, 8.461], [0.745, 3.134, 7.883], [4.32, 2.576, 15.189], [5.098, 6.339, 22.417], [5.048, 3.918, 20.088], [5.55, 9.064, 13.856], [8.365, 5.259, 18.7], [5.097, 2.455, 23.891], [6.921, 8.102, 19.826], [3.347, 3.751, 23.521], [1.577, 0.254, 18.657], [1.598, 2.455, 23.893], [6.849, 9.002, 23.518], [10.348, -0.028, 22.132], [6.848, 2.501, 21.936], [8.468, 1.343, 20.297], [5.1, 7.707, 23.888], [5.097, 10.147, 23.943], [1.196, 7.087, 14.517], [3.346, 2.5, 21.936], [1.6, 5.322, 18.612], [3.348, 9.001, 23.518], [6.727, 6.662, 18.414], [6.845, 3.751, 23.521], [10.26, 2.926, 19.934], [5.072, 1.366, 20.249], [3.32, 6.686, 18.246], [3.348, -0.027, 22.129], [8.648, 9.168, 20.071], [8.596, 6.337, 22.419], [10.351, 7.752, 21.932], [0.423, 7.028, 18.043], [8.426, 3.837, 20.138], [10.348, 8.999, 23.52], [1.632, 3.826, 20.0], [3.349, 5.224, 22.132], [3.0, 9.318, 17.948], [3.388, 4.107, 18.205], [1.597, 6.337, 22.416], [9.017, 0.455, 16.521], [1.568, 5.034, 16.539], [8.853, 7.456, 14.815], [8.598, 7.706, 23.89], [8.597, 10.148, 23.948], [6.731, 2.61, 19.838], [8.337, 5.512, 16.692], [1.674, 9.174, 20.103], [10.349, 2.499, 21.939], [8.668, 0.168, 18.576], [-0.05, 8.092, 19.803], [3.411, 2.691, 19.858], [-0.069, 9.554, 18.344], [5.099, 1.088, 22.418], [3.349, 7.75, 21.934], [1.597, 4.897, 23.944], [5.097, 4.897, 23.945], [5.036, 5.345, 18.623], [1.598, 1.087, 22.42], [8.599, 2.456, 23.893], [6.703, 4.082, 18.306], [6.031, 7.17, 14.319], [8.594, 4.897, 23.947], [6.846, 5.223, 22.131], [1.599, 6.604, 20.284], [6.851, 7.752, 21.933], [1.597, 7.706, 23.887], [6.85, -0.025, 22.13], [1.599, 10.146, 23.946], [3.352, 8.026, 19.818], [10.347, 3.751, 23.522], [1.749, 1.334, 20.33], [5.109, 9.061, 19.682], [8.693, 6.653, 20.158], [8.6, 1.088, 22.422], [10.345, 5.223, 22.133], [5.136, -0.096, 17.936], [1.924, 7.823, 16.62], [10.338, 1.543, 18.596], [2.894, 1.048, 13.527], [5.584, 0.946, 13.528], [10.22, 8.859, 13.659], [3.275, 1.516, 18.16], [2.525, 2.964, 16.439], [7.791, 6.451, 12.151], [7.143, 3.006, 16.028], [7.28, 7.58, 16.325], [4.992, 6.58, 20.275], [6.906, 1.395, 18.171], [9.77, 3.138, 15.189], [-0.033, 2.725, 12.571], [10.029, 7.49, 11.9], [7.202, 9.197, 18.024], [5.531, 9.366, 15.756], [10.075, 5.476, 15.43]]}, "run_times": ["melt and quench of 2 cells with the learned potential PET-MAD, 64 runs (163 atoms): 2,073 to 5,103 s each on 4 vCPUs (AMD EPYC, Intel Xeon).", "r²SCAN relaxation in VASP, 128 runs (163 atoms): 1,079 to 4,768 s each on 16 vCPUs (AMD EPYC, Intel Xeon).", "HSE06 single point in VASP, 4 runs (163 atoms): 1,829 to 2,457 s each on 16 vCPUs (AMD EPYC, Intel Xeon)."]}